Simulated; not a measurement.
{"formula": "MnAu6Zn2", "space_group": "C2/m", "property": "electric field gradients and quadrupole couplings", "method": {"name": "r²SCAN", "program": "dft", "known_error": "These runs use the DFT code's usual PAW data, as the ground state did."}, "notes": ["The gradients are for atoms at rest. Vzz is the tensor's principal value of largest size. A coupling is the size of eQVzz/h, for the isotope's tabulated quadrupole moment Q (Stone, IAEA, INDC(NDS)-0833, 2021). A site's number counts its element's sites in the structure's order.", "Spin–orbit coupling is left out, which can move the gradients at and beside Au. In our tests it moved some heavy elements' by next to nothing, and Bi's in Bi₂Se₃ by over half.", "The gradients are those of the magnetic state, whose order, uneven filling of the orbitals or slight distortion can give a site a gradient or an asymmetry that the structure's symmetry forbids. Where it makes a site's atoms differ, the largest is given. An NQR line leaves out the hyperfine field of that order, which would split it.", "The remaining notes are on the crystal's structure and ground state.", "r²SCAN can give a metal moments that are too large, or that the real one lacks, and can choose the wrong order."], "caution": "Some of these results are doubtful; see the notes after them.", "values": {"sites": {"Mn": {"Vzz_1e21_V_per_m2": -3.68, "asymmetry": 0.72, "isotope": "55Mn", "quadrupole_coupling_size_MHz": 29.4, "highest_NQR_line_MHz": 8.14}, "Au1": {"Vzz_1e21_V_per_m2": 5.36, "asymmetry": 0.48, "Vzz_axis": "towards a neighbouring Au", "isotope": "197Au", "quadrupole_coupling_size_MHz": 70.9, "highest_NQR_line_MHz": 36.8}, "Au2": {"Vzz_1e21_V_per_m2": -8.13, "asymmetry": 0.09, "Vzz_axis": "along c", "isotope": "197Au", "quadrupole_coupling_size_MHz": 107, "highest_NQR_line_MHz": 53.8}, "Au3": {"Vzz_1e21_V_per_m2": -11.1, "asymmetry": 0.46, "Vzz_axis": "towards a neighbouring Au", "isotope": "197Au", "quadrupole_coupling_size_MHz": 146, "highest_NQR_line_MHz": 75.7}, "Zn": {"Vzz_1e21_V_per_m2": -2.56, "asymmetry": 0.22, "isotope": "67Zn", "quadrupole_coupling_size_MHz": 7.54, "highest_NQR_line_MHz": 2.24}}}, "structure": {"cell": {"a": 10.279, "b": 4.902, "c": 7.436, "beta": 126.01}, "sites": [["Mn", "2a", 0, 0, 0], ["Au", "4i", 0.0998, 0, 0.4324], ["Au", "4i", 0.3187, 0, 0.3022], ["Au", "4i", 0.443, 0, 0.7784], ["Zn", "4i", 0.2327, 0, 0.8854]], "relaxed_in": "r²SCAN", "starting_structure": "a calculated one from the Alexandria database"}, "ground_state": {"method": "r²SCAN", "program": "dft", "energy_above_hull_meV_per_atom": 58, "magnetic_order": "antiferromagnetic"}, "notes_on_the_results": {"notes": ["By Löwdin's projections in the DFT code, Au1's d orbitals hold 9.77 electrons, and dxy + dx²−y² − (dxz + dyz)/2 − dz² is 0.00, with z along the axis of Vzz; Au2's d orbitals hold 9.76 electrons, and dxy + dx²−y² − (dxz + dyz)/2 − dz² is +0.01, with z along the axis of Vzz; Au3's d orbitals hold 9.76 electrons, and dxy + dx²−y² − (dxz + dyz)/2 − dz² is 0.00, with z along the axis of Vzz. These counts move charge from anions to cations, so they compare only between sites with like neighbours, and to about 0.03 electron. A positive imbalance makes Vzz more positive, but uneven p orbitals, which aren't counted, often outweigh it.", "The gradient at Au1, Au2 and Au3 is less sure than the known error says. Those of linear gold(I) were 11 to 38% too small, and those of square-planar gold(III) up to 1.9 mm/s off, most of all where the measured one is near zero.", "At Mn and Zn, a coarser mesh of k-points may change the gradient by up to a quarter, or by 0.04 × 10²¹ V/m² where it is small."]}, "run_times": {"this_property": ["r²SCAN single point with electric field gradients (18 atoms, 648 k-points, spin-polarised): 2.6 min on 16 vCPUs (Intel Xeon).", "r²SCAN single point with electric field gradients on a coarser k-mesh as a check (18 atoms, 280 k-points, spin-polarised): 1.9 min on 16 vCPUs (Intel Xeon).", "r²SCAN single point (18 atoms, 280 k-points, spin-polarised): 1.8 min on 16 vCPUs (Intel Xeon).", "Together these used 1.7 vCPU-hours."]}}